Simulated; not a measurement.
{"fragment": "Hf(CH3)2Cp2", "formula": "HfC12H16", "abbreviations": {"Cp": "cyclopentadienyl, C5H5"}, "face": "HfSi(210)", "about": "Part of a network of reactions for the thermal atomic layer deposition of HfSi on itself. The slab was cut from the crystal at rev-vdW-DF2's lattice (a = 6.878, b = 3.778, c = 5.234 Å), and is 6.0 Å thick, with its lowest 42% of atoms held and Si outermost. In rev-vdW-DF2 it had the lowest surface energy of 39 endings of 9 low-index faces that aren't polar, each in its smallest cell, at chemical potentials midway between those of the film's equilibria with its two neighbouring solids. In rev-vdW-DF2's tests of this slab with Cl, CO and an adatom, a finer k-mesh than the energies' moved an energy of adsorption by up to 0.004 eV (0.2%), a wider cell (where the site was the same) by 0.009 eV (0.5%), and more held layers by 0.07 eV (4.1%), where the percentages are of those energies' mean size.", "method": "Plane-wave PAW DFT. rev-vdW-DF2 made the structures and vibrations, from starts that learned potentials proposed, and r²SCAN+rVV10, optB88-vdW and RPBE are single points on those structures. optB88-vdW is close kin to rev-vdW-DF2, so their agreement shows little, and RPBE has no dispersion, so it binds large fragments too weakly. A star marks what is adsorbed. Each fragment is alone in its cell on a clean face, where a film that grows is crowded and rough. Energies are electronic, with no zero-point energy unless they say so. The slab is Hf48Si48, with its lowest 40 atoms held, in a cell of 2.14 nm² by 25 Å, with a dipole correction. Its k-mesh is 2×2 shifted for structures and 2×2 shifted for energies, which are extrapolated from a Gaussian smearing of 0.2 eV. Each energy had a search for lower electronic states. rev-vdW-DF2's also tested for a magnet, and the other methods have spin only where it found one. Free molecules and solids were relaxed in rev-vdW-DF2 too, in cells and meshes of their own, and each method has one cutoff for them and the slab. Atoms count as bonded within 1.22 times the sum of their covalent radii plus 0.1 Å, and hollows of different stacking aren't told apart. Wavenumbers are with the slab held still, so by the reduced mass the stretch of a bond to one of its atoms is too low, by up to about half where that atom is much the lighter.", "search": "The learned potential PET-MAD relaxed 112 starts, which were made by bringing the free molecule down onto the face, so a form that lies behind a barrier isn't among them. It then tried 96 changes to the lowest. Another learned potential relaxed 144 more starts. DFT relaxed 4 of the proposed structures. Its metal stayed off the slab. ", "known_errors": ["Against 9 binding energies of H, O and small molecules on Ru, Rh and Ir, derived from measurements, the mean absolute error was 0.33 eV (29% of the mean size) in rev-vdW-DF2, 0.49 (43%) in r²SCAN+rVV10, 0.33 (29%) in optB88-vdW and 0.29 (25%) in RPBE. In rev-vdW-DF2, all of them were too strong. RPBE's error is mostly that of NH₃ and two alkanes, which it binds too weakly or not at all. In rev-vdW-DF2, 7 differences between them of over 0.2 eV (0.61 on average) were 25% off, and 100% had the right sign. So rev-vdW-DF2 missed our pass mark (0.2 eV and 25%, with differences under 50% off and 85% right in sign). Trends between faces are barely tested. No measured case had a halogen, a precursor or a large ligand, or was on Mo or a compound.", "In all 26 whole reactions that were checked against tabulated enthalpies (of metal halides, carbonyls and RuO₄), all four methods put the way from the gaseous precursor to the film too far uphill, by a mean 1.6 to 1.9 eV a molecule (47% to 57% of the mean size). Their spread doesn't show this error, and how it's shared among the steps is unknown.", "A random 75 early fragments were searched again, about three times as hard and from another seed. In rev-vdW-DF2 that found a state over 0.1 eV lower (3% of a mean formation energy) in 6 of them, by at most 0.8 eV. The larger ones among them had had about 50 to 65 starts on PET-MAD, where later ones have 112."], "adsorption_energy_eV": {"reaction": "Hf(CH3)2Cp2(g) → Hf(CH3)2Cp2*", "rev-vdW-DF2": -1.28, "r²SCAN+rVV10": -1.4, "optB88-vdW": -1.37, "RPBE": 0.04, "range": "1.44 eV, 141% of their mean size (0.12 eV without RPBE)", "signs": "differ, but only by RPBE's"}, "formation_energy_eV": {"reaction": "Hf(solid) + 12 CH4(g) → Hf(CH3)2Cp2* + 16 H2(g)", "rev-vdW-DF2": 9.67, "r²SCAN+rVV10": 10.8, "optB88-vdW": 9.4, "RPBE": 12.71, "range": "3.31 eV, 31% of their mean size (1.40 eV without RPBE)", "signs": "agree"}, "desorption": {"about": "Whole, by detailed balance with an ideal gas, assuming that every collision sticks with no barrier, on 15 sites a nm². It may react sooner. The adsorbate's atoms vibrate harmonically on a rigid slab, with imaginary modes and those under 50 cm⁻¹ raised to that, which understates the entropy of what is loosely bound.", "°C": [200, 300, 400], "rev-vdW-DF2_zero_point_change_on_adsorbing_eV": 0.02, "free_energy_of_adsorption_at_10_Pa_eV": {"rev-vdW-DF2": [0.14, 0.42, 0.71], "r²SCAN+rVV10": [0.01, 0.3, 0.58], "optB88-vdW": [0.05, 0.33, 0.62]}, "log10_rate_constant_per_s": {"rev-vdW-DF2": [5.1, 7.3, 8.9], "r²SCAN+rVV10": [3.8, 6.2, 7.9], "optB88-vdW": [4.2, 6.5, 8.2], "range": [1.3, 1.1, 1.0]}, "unbound_at_this_structure_or_too_weakly_bound_for_a_rate_in": ["RPBE"]}, "in_rev-vdW-DF2": {"bonded": "C to 1 Hf (×2)", "bonds_to_the_slab_Å": {"C2–Hf(s)": [2.76], "C6–Hf(s)": [2.81]}, "own_bonds_Å": {"Hf1–C2": 2.29, "Hf1–C6": 2.29, "Hf1–C10": 2.52, "Hf1–C12": 2.53, "C10–C12": 1.42, "Hf1–C14": 2.52, "C12–C14": 1.42, "Hf1–C16": 2.48, "C14–C16": 1.42, "Hf1–C18": 2.48, "C10–C18": 1.42, "C16–C18": 1.43, "Hf1–C20": 2.49, "Hf1–C22": 2.52, "C20–C22": 1.42, "Hf1–C24": 2.53, "C22–C24": 1.42, "Hf1–C26": 2.5, "C24–C26": 1.42, "Hf1–C28": 2.5, "C20–C28": 1.42, "C26–C28": 1.42}, "bader_charge_e": -0.06, "bader_charges_e": {"Hf1": 2.07, "C2": -0.55, "C6": -0.54, "C10": -0.13, "C12": -0.15, "C14": -0.13, "C16": -0.17, "C18": -0.17, "C20": -0.16, "C22": -0.14, "C24": -0.14, "C26": -0.16, "C28": -0.15}, "work_function_eV": {"clean": 4.4, "with_it": 3.52}, "d_band_centre_of_the_bonded_atoms_when_clean_eV": 1.36, "largest_move_of_a_slab_atom_Å": 0.15, "wavenumbers_cm-1": "26 33 38 51 53 64 67 94 135 148 161 191 205 234 241 252 267 281 296 296 306 429 456 576 600 602 606 609 624 741 769 796 797 803 805 809 831 833 833 837 838 885 892 902 921 972 991 1006 1008 1010 1014 1056 1056 1058 1061 1125 1126 1250 1252 1329 1339 1359 1361 1362 1368 1370 1381 1429 1429 1431 1432 2709 2771 2943 2958 3001 3030 3100 3102 3113 3128 3130 3135 3137 3145 3150 3152", "poses_and_their_eV_above_it_on_the_structures_mesh": [["C to 1 Hf (×2)", 0.0], ["Hf to 1 Si; C to 1 Hf (×2); H to 1 Hf (×4)", 0.01]], "structure_Å": "Hf1 0.00 0.00 3.84; C2 1.11 -1.28 2.30; H3 1.45 -0.48 1.60; H4 0.39 -1.98 1.85; H5 1.99 -1.81 2.72; C6 -1.26 1.26 2.40; H7 -0.50 1.26 1.58; H8 -1.46 2.30 2.71; H9 -2.19 0.73 2.13; C10 -2.32 -0.68 4.56; H11 -3.16 -0.04 4.30; C12 -1.82 -1.75 3.77; H13 -2.20 -2.06 2.80; C14 -0.73 -2.33 4.46; H15 -0.13 -3.18 4.12; C16 -0.52 -1.60 5.66; H17 0.24 -1.80 6.41; C18 -1.51 -0.57 5.72; H19 -1.64 0.15 6.52; C20 0.64 2.12 4.98; H21 -0.16 2.78 5.32; C22 1.27 2.17 3.71; H23 1.04 2.87 2.90; C24 2.25 1.15 3.66; H25 2.90 0.93 2.82; C26 2.21 0.46 4.90; H27 2.84 -0.39 5.18; C28 1.24 1.08 5.73; H29 0.98 0.79 6.74; Hf(s) 1.86 -1.84 -0.29; Hf(s) -1.83 1.76 -0.30"}, "run_times": ["a search for a fragment's poses with the learned potential PET-MAD (125 atoms): 888 s on 16 vCPUs (AMD EPYC).", "relaxations with a learned potential, and not DFT (125 atoms): 36 s on one shared H100.", "rev-vdW-DF2 relaxation of a slab, 5 runs (96 to 125 atoms): 89 to 1,729 s each on 16 vCPUs (AMD EPYC, Intel Xeon).", "rev-vdW-DF2 single point on a slab, with a search for lower electronic states, 4 runs (96 to 125 atoms): 130 to 411 s each on 16 vCPUs (AMD EPYC, Intel Xeon).", "r²SCAN+rVV10 single point on a slab, with a search for lower electronic states, 2 runs (96 to 125 atoms): 327 to 931 s each on 16 vCPUs (Intel Xeon).", "optB88-vdW single point on a slab, with a search for lower electronic states, 2 runs (96 to 125 atoms): 106 to 138 s each on 16 vCPUs (AMD EPYC, Intel Xeon).", "RPBE single point on a slab, with a search for lower electronic states, 2 runs (96 to 125 atoms): 66 to 96 s each on 16 vCPUs (AMD EPYC, Intel Xeon).", "rev-vdW-DF2 force constants of an adsorbate by finite differences in the DFT code, 5 runs (125 atoms): 1,808 to 2,510 s each on 16 vCPUs (AMD EPYC, Intel Xeon)."]}